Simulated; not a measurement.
{"material": "amorphous SiO₂/largely crystalline HfO₂ with an oxide layer of 75% Ac and 25% Pm", "family": "dipole layers between amorphous silica and largely crystalline hafnia", "design": {"dopant": "Ac", "codopant": "Pm", "share": 25}, "added_cations_1e14_per_cm2": {"Ac": 5.44, "Pm": 1.81}, "method": "Learned potentials made this structure. NEP89 quenched the two films, and PET-MAD relaxed them, and then, with every mass set to 25 u, melted the middle of the stack at 5000 K, held it at 3200 K for 4.5 ps, cooled it to 1400 K in 9 ps and then to 100 K, and relaxed it. r²SCAN in our DFT code at 500 eV (PAW, Γ point, dipole correction) then relaxed it for up to 12 steps, towards 0.12 eV/Å. Atoms tagged 0 stayed where the potentials put them, and those tagged 2 moved as one body. The undoped stacks' and crystalline oxides' values were calculated beforehand in our DFT code, with the same PAW files. A threshold shift is the vacuum step of a blank, which is the same stack with a layer of HfO₂, less this stack's. The learned potential is poor for open 4f shells, so it melted La in place of Pm, and only the DFT relaxation tells the two apart. There Pm is trivalent, with its 4f electrons held in the core, so their levels are left out of the gap.", "check_against_measurements": "This method missed its check: for six elements, differences between mean shifts were 0.32 V off, where 0.25 was allowed and predicting no change gives 0.44. That supports a large change's direction, and not its size. The other quantities are unchecked. No measured shift was compared for Ac. No measured shift was compared for Pm.", "limits": "There is no silicon channel, gate metal or fixed charge, and the layer was put at the interface by hand. The potentials have no explicit long-range electrostatics. PET-MAD's energies favour large dipoles more than r²SCAN's do, so it probably exaggerates differences between layers. The slab's free faces can set its gap. The melt's height is fixed by an assumed volume for each oxide, which the added thickness mostly repeats.", "note": "This is one small glass. Its step scatters from glass to glass by 0.6 to 1.2 V, depending on the layer, so only the mean of many is a prediction. A state's shares are as our DFT code divides it among the atoms, and another division would give other shares.", "caution": "Some of these results are doubtful; see the notes after them.", "zero_of_the_shifts": "The blank only adds HfO₂ to HfO₂, which should shift nothing, yet its vacuum step lies 0.26 ± 0.05 V from that of the stack with no layer, for an unknown cause. So the zero of these shifts is unsure by about that much, and those from the blank were mostly more negative than the measured ones.", "threshold_shift_of_all_cells_V": {"mean": -0.536, "standard_error": 0.059, "cells": 127, "mean_from_the_stack_with_no_layer": -0.267}, "r2SCAN": {"vacuum_step_hafnia_less_silica_eV": -0.837, "slab_gap_eV": 4.311, "highest_filled_state_shares": {"Si": 0.0, "O": 0.94, "Hf": 0.04, "Pm": 0.0, "Ac": 0.02}, "lowest_empty_state_shares": {"Si": 0.02, "O": 0.49, "Hf": 0.44, "Pm": 0.02, "Ac": 0.02}, "threshold_shift_V": -0.768, "largest_force_left_eV_per_angstrom": 0.067, "dopants": {"Ac": {"effective_coordination_number": 5.85, "oxygen_bond_angstrom": 2.539, "share_of_its_oxygens_on_Si": 0.48, "share_of_its_oxygens_on_Hf": 0.68}, "Pm": {"effective_coordination_number": 4.86, "oxygen_bond_angstrom": 2.331, "share_of_its_oxygens_on_Si": 0.3, "share_of_its_oxygens_on_Hf": 0.7}}, "Si_O_Si_bridges": 40, "oxygens_on_one_Si": 16, "O_O_bonds": 0}, "structure_from_the_learned_potentials": {"cell_angstrom": [10.5, 10.5, 30.0], "elements": "Si Si O O Si O O Si O Si Si Si O O O O Si Si O O O O Si O O O O O Si O Si O O O O O Si O Si O Si O O O O O O O O O Si O Si Si Si Si O Si O O O O O Si Si O O O O O O Si O Hf O Hf O O O O O O O O O Hf O Hf Hf O O O O O O Hf Hf O Hf Hf O O O O O O Hf Hf O Hf Hf Hf O O Hf O Hf O O Hf O Hf O O Hf Hf O Hf O O O O O O Hf O O O O Hf O Hf O O O O Pm O Ac O Ac O O Pm Ac Ac O O Ac O O Ac O O", "tags": "01100001000110100010110101011010010101101011100000010111000111101101010122212111112121121221121211112112222111212221222222221211222111221122111111111111111111111111", "positions_angstrom": [[4.136, 7.156, 6.446], [9.195, 1.622, 14.094], [6.462, 10.127, 17.246], [8.192, 3.64, 8.764], [0.783, 10.255, 6.098], [3.46, 0.611, 9.13], [5.888, 6.121, 8.665], [7.534, 0.43, 11.655], [10.328, 5.417, 8.043], [1.398, 2.364, 6.592], [1.23, 7.497, 6.017], [7.129, 5.439, 11.567], [10.226, 8.187, 11.673], [1.045, 3.868, 6.168], [3.304, 4.164, 11.115], [9.166, 0.664, 8.963], [3.33, 0.616, 7.523], [4.938, 7.411, 9.062], [5.969, 0.144, 11.932], [4.761, 0.127, 6.984], [4.056, 9.552, 13.404], [9.059, 0.997, 15.643], [5.347, 4.935, 7.643], [3.281, 0.747, 11.628], [4.253, 4.158, 8.552], [0.278, 1.617, 13.768], [7.31, 9.97, 7.199], [1.16, 6.627, 10.134], [8.855, 8.105, 10.76], [4.71, 5.647, 6.327], [8.47, 3.147, 10.289], [0.608, 2.029, 7.973], [0.932, 1.259, 5.463], [1.07, 0.74, 10.259], [3.703, 7.352, 8.005], [5.894, 4.699, 10.792], [5.804, 9.42, 7.267], [5.884, 8.428, 15.261], [3.087, 4.424, 15.889], [8.168, 1.87, 6.818], [10.498, 1.515, 9.357], [9.794, 10.191, 6.694], [8.51, 3.069, 14.291], [2.213, 8.99, 10.612], [1.978, 7.252, 12.65], [0.265, 6.257, 5.574], [1.03, 7.616, 7.647], [5.348, 8.243, 6.199], [2.071, 10.156, 7.116], [5.714, 8.797, 8.771], [7.937, 3.423, 7.191], [10.043, 2.714, 10.346], [8.584, 0.428, 7.441], [2.532, 0.054, 10.356], [4.364, 4.89, 10.174], [1.322, 7.763, 11.315], [6.418, 3.913, 7.014], [10.377, 4.962, 6.481], [2.784, 7.264, 5.589], [4.27, 6.628, 10.369], [7.743, 6.98, 11.29], [8.359, 4.415, 11.279], [8.321, 0.656, 13.077], [0.256, 6.779, 8.812], [4.544, 0.377, 12.705], [1.685, 3.59, 16.193], [2.973, 2.084, 6.893], [9.396, 7.627, 9.294], [0.846, 8.879, 5.247], [0.913, 0.753, 17.476], [8.918, 4.305, 6.236], [5.891, 8.6, 16.862], [3.668, 0.243, 24.689], [10.288, 7.241, 23.226], [6.154, 1.992, 22.925], [8.527, 5.534, 20.665], [6.152, 5.491, 22.933], [0.193, 3.478, 18.786], [4.574, 0.622, 21.059], [9.191, 9.129, 18.792], [10.281, 6.581, 20.62], [0.664, 6.109, 17.849], [0.902, 8.989, 22.933], [7.632, 7.305, 20.712], [0.9, 5.492, 22.939], [6.715, 5.462, 17.552], [8.798, 1.421, 18.539], [2.375, 1.992, 24.317], [8.321, 9.167, 20.685], [8.916, 3.74, 24.694], [8.877, 1.997, 22.73], [5.442, 5.082, 18.965], [9.904, 0.102, 20.874], [3.63, 1.998, 22.733], [2.357, 9.081, 19.273], [10.287, 3.741, 23.222], [3.146, 2.076, 20.697], [10.316, 4.006, 21.149], [0.983, 5.17, 19.706], [8.423, 10.398, 17.208], [6.152, 8.99, 22.93], [6.106, 5.68, 15.663], [8.024, 3.497, 20.278], [3.628, 8.989, 22.737], [3.666, 3.741, 24.692], [8.874, 5.49, 22.737], [2.374, 5.49, 24.322], [0.719, 10.097, 19.114], [6.906, 10.301, 20.157], [2.413, 7.48, 17.607], [2.374, 8.99, 24.321], [2.625, 1.948, 17.148], [8.916, 0.244, 24.684], [8.915, 7.241, 24.696], [7.623, 8.99, 24.318], [2.445, 8.232, 15.677], [10.291, 0.242, 23.217], [6.475, 3.74, 24.743], [3.625, 5.49, 22.736], [7.625, 1.992, 24.314], [3.665, 7.24, 24.69], [5.04, 0.242, 23.219], [6.477, 0.243, 24.743], [1.225, 3.74, 24.749], [4.148, 5.347, 20.491], [7.623, 5.49, 24.32], [6.714, 5.5, 13.124], [9.768, 2.287, 20.207], [1.228, 0.242, 24.744], [1.225, 7.243, 24.753], [6.475, 7.242, 24.746], [2.487, 4.018, 20.446], [1.363, 1.352, 20.098], [2.726, 6.331, 19.397], [5.037, 3.741, 23.218], [8.877, 8.987, 22.735], [4.904, 3.508, 21.071], [0.69, 8.595, 17.482], [0.903, 1.993, 22.93], [5.038, 7.239, 23.22], [9.033, 8.798, 16.08], [9.504, 7.312, 17.528], [4.148, 3.326, 16.47], [4.907, 7.049, 21.154], [8.545, 5.685, 18.586], [7.175, 3.554, 17.075], [1.076, 9.958, 15.361], [4.492, 8.276, 17.618], [3.836, 7.289, 14.077], [7.057, 7.584, 17.47], [6.278, 2.18, 19.378], [7.621, 1.848, 10.828], [3.382, 4.533, 14.282], [7.691, 7.171, 14.577], [2.372, 2.884, 12.813], [9.62, 3.67, 16.68], [8.137, 9.57, 10.942], [8.986, 6.021, 16.017], [4.642, 9.045, 20.035], [3.821, 1.782, 18.777], [3.166, 5.883, 16.514], [6.074, 3.492, 14.65], [4.569, 1.833, 13.445], [2.85, 0.814, 15.663]]}, "structure_after_r2SCAN": {"cell_angstrom": [10.5, 10.5, 30.0], "elements": "Si Si O O Si O O Si O Si Si Si O O O O Si Si O O O O Si O O O O O Si O Si O O O O O Si O Si O Si O O O O O O O O O Si O Si Si Si Si O Si O O O O O Si Si O O O O O O Si O Hf O Hf O O O O O O O O O Hf O Hf Hf O O O O O O Hf Hf O Hf Hf O O O O O O Hf Hf O Hf Hf Hf O O Hf O Hf O O Hf O Hf O O Hf Hf O Hf O O O O O O Hf O O O O Hf O Hf O O O O Pm O Ac O Ac O O Pm Ac Ac O O Ac O O Ac O O", "tags": "01100001000110100010110101011010010101101011100000010111000111101101010122212111112121121221121211112112222111212221222222221211222111221122111111111111111111111111", "positions_angstrom": [[4.136, 7.156, 6.446], [9.272, 1.506, 13.977], [6.565, 10.142, 17.103], [8.192, 3.64, 8.764], [0.783, 10.255, 6.098], [3.46, 0.611, 9.13], [5.888, 6.121, 8.665], [7.549, 0.428, 11.56], [10.328, 5.417, 8.043], [1.398, 2.364, 6.592], [1.23, 7.497, 6.017], [7.16, 5.489, 11.504], [10.216, 8.207, 11.613], [1.045, 3.868, 6.168], [3.306, 4.156, 11.101], [9.166, 0.664, 8.963], [3.33, 0.616, 7.523], [4.938, 7.411, 9.062], [5.979, 0.14, 11.729], [4.761, 0.127, 6.984], [4.192, 9.51, 13.282], [9.103, 0.965, 15.544], [5.347, 4.935, 7.643], [3.282, 0.721, 11.621], [4.253, 4.158, 8.552], [0.358, 1.329, 13.68], [7.31, 9.97, 7.199], [1.149, 6.614, 10.134], [8.862, 8.133, 10.688], [4.71, 5.647, 6.327], [8.503, 3.176, 10.286], [0.608, 2.029, 7.973], [0.932, 1.259, 5.463], [1.069, 0.723, 10.243], [3.703, 7.352, 8.005], [5.911, 4.718, 10.781], [5.804, 9.42, 7.267], [6.028, 8.459, 15.103], [3.251, 4.448, 15.741], [8.168, 1.87, 6.818], [10.501, 1.515, 9.361], [9.794, 10.191, 6.694], [8.704, 3.012, 14.106], [2.205, 8.977, 10.568], [1.944, 7.294, 12.657], [0.265, 6.257, 5.574], [1.03, 7.616, 7.647], [5.348, 8.243, 6.199], [2.071, 10.156, 7.116], [5.714, 8.797, 8.771], [7.937, 3.423, 7.191], [10.07, 2.733, 10.331], [8.584, 0.428, 7.441], [2.529, 0.043, 10.354], [4.366, 4.887, 10.184], [1.31, 7.768, 11.306], [6.418, 3.913, 7.014], [10.377, 4.962, 6.481], [2.784, 7.264, 5.589], [4.278, 6.637, 10.367], [7.729, 7.022, 11.166], [8.399, 4.47, 11.236], [8.322, 0.584, 12.991], [0.256, 6.779, 8.812], [4.622, 0.361, 12.615], [1.832, 3.596, 15.924], [2.973, 2.084, 6.893], [9.408, 7.649, 9.228], [0.846, 8.879, 5.247], [1.067, 0.769, 17.301], [8.918, 4.305, 6.236], [6.024, 8.613, 16.701], [3.82, 0.194, 24.517], [10.44, 7.192, 23.054], [6.306, 1.943, 22.754], [8.682, 5.502, 20.498], [6.304, 5.442, 22.761], [0.401, 3.463, 18.604], [4.727, 0.582, 20.898], [9.34, 9.074, 18.632], [10.442, 6.562, 20.503], [0.821, 6.142, 17.701], [1.055, 8.94, 22.761], [7.772, 7.267, 20.552], [1.053, 5.443, 22.767], [6.875, 5.462, 17.422], [8.974, 1.381, 18.37], [2.527, 1.943, 24.146], [8.486, 9.116, 20.514], [9.069, 3.691, 24.522], [9.03, 1.948, 22.558], [5.626, 5.048, 18.836], [10.062, 0.06, 20.716], [3.782, 1.95, 22.562], [2.492, 9.064, 19.091], [10.44, 3.692, 23.05], [3.303, 2.038, 20.517], [10.474, 3.981, 20.975], [1.151, 5.167, 19.535], [8.534, 10.331, 17.082], [6.305, 8.941, 22.758], [6.197, 5.716, 15.576], [8.198, 3.474, 20.086], [3.781, 8.94, 22.565], [3.818, 3.692, 24.52], [9.027, 5.441, 22.565], [2.526, 5.441, 24.15], [0.865, 10.081, 18.943], [7.08, 10.248, 19.983], [2.538, 7.52, 17.432], [2.526, 8.941, 24.149], [2.749, 1.964, 16.96], [9.069, 0.195, 24.512], [9.067, 7.192, 24.524], [7.775, 8.941, 24.146], [2.597, 8.319, 15.562], [10.443, 0.193, 23.045], [6.628, 3.691, 24.571], [3.777, 5.441, 22.564], [7.777, 1.943, 24.142], [3.817, 7.191, 24.518], [5.193, 0.193, 23.047], [6.63, 0.194, 24.571], [1.377, 3.691, 24.577], [4.291, 5.304, 20.317], [7.775, 5.441, 24.148], [6.798, 5.592, 13.063], [9.945, 2.27, 20.008], [1.38, 0.193, 24.572], [1.377, 7.194, 24.581], [6.627, 7.193, 24.574], [2.632, 3.981, 20.279], [1.505, 1.334, 19.918], [2.894, 6.308, 19.231], [5.189, 3.692, 23.046], [9.029, 8.938, 22.563], [5.039, 3.454, 20.898], [0.805, 8.637, 17.298], [1.055, 1.944, 22.758], [5.19, 7.19, 23.048], [9.172, 8.776, 15.882], [9.662, 7.289, 17.331], [4.28, 3.373, 16.408], [5.059, 6.986, 21.002], [8.716, 5.695, 18.434], [7.31, 3.558, 16.922], [1.183, 9.992, 15.292], [4.644, 8.248, 17.462], [3.964, 7.256, 13.965], [7.219, 7.6, 17.286], [6.424, 2.163, 19.158], [7.647, 1.886, 10.805], [3.637, 4.523, 14.157], [7.756, 7.141, 14.553], [2.437, 2.804, 12.866], [9.766, 3.61, 16.504], [8.151, 9.589, 10.825], [9.115, 5.974, 15.864], [4.81, 8.996, 19.884], [3.94, 1.72, 18.596], [3.255, 5.918, 16.331], [6.198, 3.497, 14.528], [4.721, 1.807, 13.349], [2.911, 0.927, 15.397]]}, "notes_on_the_results": {"known_limit": "Where our DFT code holds a lanthanide's 4f shell in the core, it uses pslibrary's PAW files with an added f projector. That projector was set by agreement with VASP, so a repeat in VASP isn't wholly independent. "}, "run_times": ["melt and quench of 2 cells with the learned potential PET-MAD, 64 runs (164 atoms): 2,032 to 6,404 s each on 4 vCPUs (AMD EPYC, Intel Xeon).", "r²SCAN relaxation in our DFT code, 127 runs (164 atoms): 385 to 2,608 s each on 16 vCPUs (AMD EPYC, Intel Xeon).", "HSE06 single point in our DFT code, 4 runs (164 atoms): 927 to 1,540 s each on 16 vCPUs (AMD EPYC)."]}